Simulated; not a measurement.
{"material": "Re on InAs(001)", "family": "semiconductors under one contact", "design": {"semiconductor": "InAs", "face": "(001)", "contact": "Re"}, "name": "Re on InAs(001)", "semiconductor": "InAs", "semiconductor_face": "(001)", "contact": "Re", "contact_structure": "hcp", "contact_space_group": "P6_3/mmc", "spin": "none, so any magnetic order is left out", "terminating_element": null, "segregated_element": null, "method": "Periodic cells of alternating semiconductor and contact, each with two interfaces and its own orientation of the contact, which takes the strain. The learned potential PET-MAD chose each cell's endings and arrangement. Our DFT code then relaxed all but the semiconductor's middle in r²SCAN (PAW, 480 eV). A barrier joins r²SCAN's Fermi level to the bulk's HSE06 band edges through the electrostatic potential in that middle, with spin–orbit coupling in the valence edge. It and the interface energy are means of the cell's two interfaces. The interface energy is against the bulk semiconductor and the strained contact, whose strain energy is the learned potential's, at the chemical potentials given, and against the pure element for any added atoms. A relaxation has settled once its forces are under 0.12 eV/Å and the next step promises under 0.03 eV, or once they are under 0.35 eV/Å and two steps have gained under 0.03 eV.", "check_against_measurements": {"summary": "The calculated electron barriers were compared with 84 published values, for cleanly laid metals and a few silicides on 16 semiconductors, and their difference between two semiconductors under one contact was 0.42 eV off (root mean square), or 0.38 eV without two partly finished cases. Diamond, SiC, GaN and ZnO were then set aside, as their barriers had been 0.6 to 1.2 eV off in separate checks of changing the contact, and on the other eleven it was 0.30 eV off, against 0.58 eV for predicting none, with barriers that were 0.16 eV too low on average, and nearly 0.4 eV on ZnS, ZnTe and CdTe. The difference between two contacts on one III–V crystal was worse than predicting none, and so was that between two nitrides or other such compounds on Si or Ge. On Ge, counting a later comparison, six of the seven contacts that were calculated under 0.35 eV measure 0.49 to 0.60. The ordered alloys, InAs, GaSb, AlSb, AlP, BP, BAs, BeTe, CdSe, the polar faces of CdS, compound contacts on any of these but Si and Ge, hole barriers, interface energies and the effect of changing the face are unchecked.", "properties": {"electron barrier": {"bar": "missed, with an error in a change of 0.42 eV, against a bar of 0.40 and 1.50 for predicting no change, once two partly finished cases are counted", "least_change_taken_as_resolved": "0.45 eV"}}, "failed": {"a barrier's change between two contacts on one III–V crystal": "an error in a change of 0.22 eV, against a bar of 0.40 and 0.17 for predicting no change", "a barrier's change between two nitrides or other such compounds on Si or Ge": "an error in a change of 0.36 eV, against a bar of 0.40 and 0.26 for predicting no change"}}, "notes": ["arsenic's chemical potential is against its layers as r²SCAN relaxed them, which lie much further apart than in grey arsenic", "every interface is clean and at 0 K; the search lets the outer 3 to 4 Å of each crystal mix, which for a reactive metal can take up most or all of the contact, as that may be only 11 Å thick", "the search is short and can miss the lowest arrangement, and the barriers have no image lowering or band bending", "the k-mesh is shifted to leave out the zone's centre, so states at a band's very edge aren't sampled; a negative barrier means that the Fermi level lies in the band, and its size is rough", "VASP supplied the band edges' small steps from the k-mesh to the true extrema, and the spin–orbit shift"], "caution": "Some of these results are doubtful; see the notes after them.", "electron_barrier_eV": -0.32, "hole_barrier_eV": 0.57, "hse06_band_gap_eV": 0.25, "interface_energy_J_per_m2": 1.46, "values_are": "means over the cells", "cells_without_a_result": 0, "barrier_standard_error_eV": 0.08, "barrier_standard_error_is": "from the 0.14 eV by which such a contact's cells usually scatter", "chemical_potentials_against_the_elements_eV": {"In": -0.39, "As": -0.39, "Re": 0.0}, "cells": [{"contact_face": "(10-10)", "contact_strains_percent": [4.4, -3.2], "area_angstrom2": 74.6, "formula": "As36In28Re72", "electron_barrier_eV": -0.38, "hole_barrier_eV": 0.63, "interface_energy_J_per_m2": 1.35, "rough_electron_barriers_at_the_semiconductors_upper_and_lower_faces_from_the_field_in_its_middle_eV": [-0.56, -0.2], "k_mesh": [4, 4, 1], "largest_force_eV_per_angstrom": 0.028, "relaxation_settled": true, "thickest_mixed_layer_angstrom": 0.0, "contact_atoms": 72, "contact_atoms_over_3.6_angstrom_from_the_semiconductors": 48, "structure_from_the_learned_potential": {"lattice_angstrom": [[8.638, 0.0, 0.0], [0.0, 8.638, 0.0], [2.158, 2.175, 36.713]], "species": ["Re", "Re", "Re", "Re", "Re", "Re", "Re", "Re", "Re", "Re", "Re", "Re", "Re", "Re", "Re", "Re", "Re", "Re", "Re", "Re", "Re", "Re", "Re", "Re", "As", "As", "As", "As", "As", "As", "In", "In", "In", "In", "As", "As", "As", "As", "In", "In", "In", "In", "As", "As", "As", "As", "In", "In", "In", "In", "As", "As", "As", "As", "In", "In", "In", "In", "As", "As", "As", "As", "In", "In", "In", "In", "As", "As", "As", "As", "In", "In", "In", "In", "As", "As", "As", "As", "In", "In", "In", "In", "As", "As", "As", "As", "As", "As", "Re", "Re", "Re", "Re", "Re", "Re", "Re", "Re", "Re", "Re", "Re", "Re", "Re", "Re", "Re", "Re", "Re", "Re", "Re", "Re", "Re", "Re", "Re", "Re", "Re", "Re", "Re", "Re", "Re", "Re", "Re", "Re", "Re", "Re", "Re", "Re", "Re", "Re", "Re", "Re", "Re", "Re", "Re", "Re", "Re", "Re", "Re", "Re"], "cartesian_positions_angstrom": [[5.022, 2.158, -14.375], [7.944, 2.158, -14.374], [2.163, 2.159, -14.346], [7.912, 6.477, -14.324], [5.054, 6.477, -14.323], [2.164, 6.477, -14.289], [6.483, 4.325, -13.579], [6.483, 8.63, -13.578], [0.733, 4.313, -13.555], [0.734, 8.642, -13.554], [3.596, 8.641, -13.555], [3.595, 4.313, -13.555], [6.483, 2.159, -12.08], [0.724, 2.16, -11.995], [3.603, 2.158, -11.995], [3.65, 6.479, -11.985], [0.673, 6.479, -11.985], [6.482, 6.479, -11.953], [5.024, 4.316, -11.251], [7.95, 4.318, -11.245], [5.022, 0.007, -11.247], [7.947, 8.645, -11.245], [2.168, 4.345, -11.139], [2.167, 8.617, -11.135], [7.814, 2.158, -9.953], [5.157, 2.159, -9.952], [2.158, 6.479, -9.901], [2.164, 2.161, -9.882], [6.481, 5.29, -9.468], [6.484, 7.671, -9.466], [0.422, 4.403, -8.499], [3.903, 4.403, -8.5], [3.899, 8.55, -8.502], [0.424, 8.549, -8.499], [4.26, 6.476, -6.871], [4.279, 2.157, -6.952], [0.061, 6.475, -6.868], [0.038, 2.156, -6.955], [6.478, 2.16, -5.344], [6.478, 6.478, -5.344], [2.16, 2.16, -5.344], [2.16, 6.478, -5.344], [6.478, 4.319, -3.818], [6.478, 0.0, -3.818], [2.16, 4.319, -3.818], [2.16, 0.0, -3.818], [0.0, 0.0, -2.29], [0.0, 4.319, -2.29], [4.319, 0.0, -2.29], [4.319, 4.319, -2.29], [0.0, 2.16, -0.764], [0.0, 6.478, -0.764], [4.319, 2.16, -0.764], [4.319, 6.478, -0.764], [2.16, 6.478, 0.764], [2.16, 2.16, 0.764], [6.478, 6.478, 0.764], [6.478, 2.16, 0.764], [2.16, 0.0, 2.29], [2.16, 4.319, 2.29], [6.478, 0.0, 2.29], [6.478, 4.319, 2.29], [4.319, 4.319, 3.818], [4.319, 0.0, 3.818], [0.0, 4.319, 3.818], [0.0, 0.0, 3.818], [4.319, 6.478, 5.344], [4.319, 2.16, 5.344], [0.0, 6.478, 5.344], [0.0, 2.16, 5.344], [6.48, 2.164, 6.843], [6.48, 6.482, 6.843], [2.157, 2.166, 6.844], [2.157, 6.483, 6.844], [2.105, 0.005, 8.395], [6.534, 4.322, 8.395], [6.538, 0.003, 8.395], [2.104, 4.324, 8.397], [4.321, 0.015, 9.794], [4.319, 4.333, 9.799], [8.636, 4.336, 10.102], [0.003, 0.017, 10.103], [7.134, 2.167, 11.508], [7.134, 6.489, 11.508], [1.508, 2.17, 11.51], [1.508, 6.49, 11.51], [4.321, 2.169, 11.508], [4.321, 6.494, 11.508], [1.434, 0.013, 12.868], [7.213, 4.331, 12.866], [1.435, 4.332, 12.866], [7.213, 0.012, 12.871], [4.323, 4.331, 12.893], [4.324, 0.012, 12.899], [0.002, 2.166, 13.616], [0.002, 6.485, 13.616], [2.875, 6.485, 13.659], [5.765, 6.485, 13.66], [2.876, 2.166, 13.66], [5.765, 2.167, 13.66], [-0.002, 4.328, 15.176], [-0.002, 0.009, 15.179], [2.877, 4.328, 15.205], [5.757, 0.009, 15.21], [2.878, 0.009, 15.209], [5.757, 4.328, 15.207], [1.436, 6.489, 15.987], [1.436, 2.17, 15.987], [7.205, 6.489, 15.988], [7.205, 2.17, 15.988], [4.32, 2.17, 16.0], [4.32, 6.489, 16.0], [7.2, 4.331, 17.606], [7.2, 0.012, 17.612], [4.318, 4.331, 17.613], [4.318, 0.012, 17.619], [1.437, 4.331, 17.606], [1.437, 0.012, 17.611], [5.763, 6.491, 18.378], [5.763, 2.171, 18.378], [2.877, 6.491, 18.378], [2.877, 2.171, 18.378], [0.001, 6.492, 18.378], [0.001, 2.17, 18.378], [5.752, 4.332, 19.982], [5.752, 0.014, 19.995], [2.886, 4.332, 19.982], [2.886, 0.014, 19.995], [8.638, 4.332, 19.98], [8.638, 0.013, 19.997], [4.321, 6.501, 20.761], [4.321, 2.164, 20.762], [1.446, 6.497, 20.747], [1.446, 2.168, 20.747], [7.196, 6.498, 20.747], [7.196, 2.168, 20.747]]}, "structure_relaxed_in_r2scan": {"lattice_angstrom": [[8.638, 0.0, 0.0], [0.0, 8.638, 0.0], [2.154, 2.17, 36.846]], "species": ["Re", "Re", "Re", "Re", "Re", "Re", "Re", "Re", "Re", "Re", "Re", "Re", "Re", "Re", "Re", "Re", "Re", "Re", "Re", "Re", "Re", "Re", "Re", "Re", "As", "As", "As", "As", "As", "As", "In", "In", "In", "In", "As", "As", "As", "As", "In", "In", "In", "In", "As", "As", "As", "As", "In", "In", "In", "In", "As", "As", "As", "As", "In", "In", "In", "In", "As", "As", "As", "As", "In", "In", "In", "In", "As", "As", "As", "As", "In", "In", "In", "In", "As", "As", "As", "As", "In", "In", "In", "In", "As", "As", "As", "As", "As", "As", "Re", "Re", "Re", "Re", "Re", "Re", "Re", "Re", "Re", "Re", "Re", "Re", "Re", "Re", "Re", "Re", "Re", "Re", "Re", "Re", "Re", "Re", "Re", "Re", "Re", "Re", "Re", "Re", "Re", "Re", "Re", "Re", "Re", "Re", "Re", "Re", "Re", "Re", "Re", "Re", "Re", "Re", "Re", "Re", "Re", "Re", "Re", "Re"], "cartesian_positions_angstrom": [[5.008, 2.155, -14.476], [7.96, 2.156, -14.476], [2.165, 2.156, -14.463], [7.929, 6.475, -14.445], [5.038, 6.475, -14.444], [2.165, 6.474, -14.42], [6.484, 4.339, -13.697], [6.484, 8.61, -13.697], [0.744, 4.327, -13.66], [0.744, 8.622, -13.66], [3.586, 8.622, -13.66], [3.586, 4.327, -13.66], [6.484, 2.156, -12.216], [0.756, 2.156, -12.093], [3.574, 2.156, -12.092], [3.632, 6.475, -12.108], [0.696, 6.475, -12.108], [6.483, 6.474, -12.101], [5.038, 4.285, -11.361], [7.93, 4.286, -11.36], [5.038, 0.026, -11.361], [7.93, 8.664, -11.36], [2.165, 4.361, -11.244], [2.166, 8.588, -11.241], [7.757, 2.156, -10.019], [5.211, 2.156, -10.018], [2.16, 6.473, -9.957], [2.163, 2.157, -9.961], [6.482, 5.264, -9.566], [6.482, 7.686, -9.566], [0.376, 4.403, -8.544], [3.949, 4.403, -8.547], [3.947, 8.549, -8.548], [0.378, 8.549, -8.545], [4.274, 6.477, -6.868], [4.265, 2.158, -6.925], [0.046, 6.477, -6.866], [0.055, 2.158, -6.924], [6.478, 2.16, -5.344], [6.478, 6.478, -5.344], [2.16, 2.16, -5.344], [2.16, 6.478, -5.344], [6.478, 4.319, -3.818], [6.478, 0.0, -3.818], [2.16, 4.319, -3.818], [2.16, 0.0, -3.818], [0.0, 0.0, -2.29], [0.0, 4.319, -2.29], [4.319, 0.0, -2.29], [4.319, 4.319, -2.29], [0.0, 2.16, -0.764], [0.0, 6.478, -0.764], [4.319, 2.16, -0.764], [4.319, 6.478, -0.764], [2.16, 6.478, 0.764], [2.16, 2.16, 0.764], [6.478, 6.478, 0.764], [6.478, 2.16, 0.764], [2.16, 0.0, 2.29], [2.16, 4.319, 2.29], [6.478, 0.0, 2.29], [6.478, 4.319, 2.29], [4.319, 4.319, 3.818], [4.319, 0.0, 3.818], [0.0, 4.319, 3.818], [0.0, 0.0, 3.818], [4.319, 6.478, 5.344], [4.319, 2.16, 5.344], [0.0, 6.478, 5.344], [0.0, 2.16, 5.344], [6.48, 2.162, 6.873], [6.48, 6.481, 6.873], [2.158, 2.162, 6.873], [2.158, 6.481, 6.873], [2.058, 0.003, 8.419], [6.577, 4.322, 8.419], [6.581, 0.003, 8.419], [2.061, 4.322, 8.419], [4.319, 0.004, 9.771], [4.319, 4.323, 9.779], [8.638, 4.324, 10.228], [0.001, 0.005, 10.233], [7.155, 2.167, 11.542], [7.155, 6.482, 11.542], [1.485, 2.167, 11.542], [1.485, 6.482, 11.542], [4.32, 2.16, 11.557], [4.32, 6.488, 11.557], [1.453, 0.006, 12.912], [7.189, 4.324, 12.914], [1.452, 4.324, 12.914], [7.187, 0.006, 12.912], [4.32, 4.324, 12.962], [4.32, 0.006, 12.971], [0.001, 2.166, 13.692], [0.001, 6.483, 13.692], [2.874, 6.486, 13.726], [5.766, 6.486, 13.725], [2.874, 2.163, 13.725], [5.766, 2.163, 13.726], [0.001, 4.325, 15.233], [0.001, 0.006, 15.227], [2.885, 4.325, 15.275], [5.762, 0.006, 15.283], [2.878, 0.006, 15.283], [5.755, 4.325, 15.275], [1.447, 6.484, 16.026], [1.447, 2.166, 16.026], [7.193, 6.484, 16.026], [7.193, 2.165, 16.026], [4.32, 2.17, 16.044], [4.32, 6.48, 16.044], [7.208, 4.325, 17.645], [7.209, 0.006, 17.647], [4.32, 4.325, 17.66], [4.32, 0.006, 17.657], [1.431, 4.325, 17.645], [1.43, 0.006, 17.647], [5.771, 6.493, 18.411], [5.772, 2.157, 18.411], [2.869, 6.493, 18.411], [2.869, 2.157, 18.411], [0.001, 6.486, 18.416], [0.001, 2.164, 18.416], [5.755, 4.325, 20.011], [5.751, 0.006, 20.029], [2.883, 4.325, 20.011], [2.887, 0.006, 20.029], [8.638, 4.325, 20.026], [8.638, 0.006, 20.038], [4.32, 6.483, 20.793], [4.32, 2.167, 20.793], [1.451, 6.478, 20.773], [1.451, 2.172, 20.773], [7.188, 6.478, 20.773], [7.188, 2.172, 20.773]]}}, {"contact_face": "(0001)", "contact_strains_percent": [3.1, -3.0], "area_angstrom2": 111.9, "formula": "As56In48Re101", "electron_barrier_eV": -0.26, "hole_barrier_eV": 0.51, "interface_energy_J_per_m2": 1.47, "k_mesh": [4, 2, 1], "largest_force_eV_per_angstrom": 0.119, "relaxation_settled": true, "thickest_mixed_layer_angstrom": 0.2, "contact_atoms": 101, "contact_atoms_over_3.6_angstrom_from_the_semiconductors": 65, "structure_from_the_learned_potential": {"lattice_angstrom": [[4.319, 8.638, 0.0], [-8.638, 8.638, 0.0], [3.648, 2.005, 38.656]], "species": ["Re", "Re", "Re", "Re", "Re", "Re", "Re", "Re", "Re", "Re", "Re", "Re", "Re", "Re", "Re", "Re", "Re", "Re", "Re", "Re", "Re", "Re", "Re", "As", "Re", "Re", "Re", "Re", "Re", "Re", "Re", "Re", "Re", "Re", "As", "As", "As", "As", "As", "In", "In", "In", "In", "In", "In", "As", "As", "As", "As", "As", "As", "In", "In", "In", "In", "In", "In", "As", "As", "As", "As", "As", "As", "In", "In", "In", "In", "In", "In", "As", "As", "As", "As", "As", "As", "In", "In", "In", "In", "In", "In", "As", "As", "As", "As", "As", "As", "In", "In", "In", "In", "In", "In", "As", "As", "As", "As", "As", "As", "In", "In", "In", "In", "In", "In", "As", "As", "As", "As", "As", "As", "In", "In", "In", "In", "In", "In", "As", "As", "As", "As", "As", "As", "In", "In", "In", "In", "In", "In", "As", "As", "As", "As", "As", "As", "As", "As", "Re", "Re", "Re", "Re", "Re", "Re", "Re", "Re", "Re", "Re", "Re", "Re", "Re", "Re", "Re", "Re", "Re", "Re", "Re", "Re", "Re", "Re", "Re", "Re", "Re", "Re", "Re", "Re", "Re", "Re", "Re", "Re", "Re", "Re", "Re", "Re", "Re", "Re", "Re", "Re", "Re", "Re", "Re", "Re", "Re", "Re", "Re", "Re", "Re", "Re", "Re", "Re", "Re", "Re", "Re", "Re", "Re", "Re", "Re", "Re", "Re", "Re", "Re", "Re", "Re", "Re", "Re", "Re"], "cartesian_positions_angstrom": [[-3.339, 3.804, -16.694], [-0.522, 3.277, -16.676], [-1.843, 12.93, -16.604], [-2.546, 8.354, -16.585], [-1.555, 5.797, -16.56], [-5.393, 8.87, -16.558], [1.995, 9.918, -16.559], [1.218, 5.335, -16.554], [3.005, 7.361, -16.535], [-2.828, 15.491, -16.527], [-6.353, 11.404, -16.523], [0.215, 7.839, -16.512], [-4.362, 6.342, -16.496], [-4.629, 13.446, -16.488], [-0.792, 10.414, -16.463], [-8.177, 9.391, -16.462], [-3.605, 10.913, -16.444], [0.995, 3.768, -14.513], [1.732, 8.373, -14.479], [-4.635, 4.683, -14.469], [-3.841, 9.217, -14.444], [-3.016, 13.912, -14.415], [-1.027, 8.79, -14.386], [-1.72, 4.316, -14.382], [-4.14, 16.441, -14.357], [2.694, 5.871, -14.349], [-2.777, 6.81, -14.343], [0.852, 10.989, -14.351], [-6.631, 9.837, -14.334], [-0.841, 1.858, -14.343], [-5.651, 7.327, -14.297], [-2.06, 11.397, -14.251], [-0.026, 6.289, -14.245], [-4.956, 11.913, -14.204], [-0.558, 10.259, -12.473], [-3.716, 10.576, -12.459], [-4.254, 6.07, -12.47], [-4.576, 13.749, -12.442], [0.247, 0.711, -12.435], [1.54, 6.504, -11.754], [-1.516, 6.675, -11.726], [-2.166, 2.208, -11.671], [-6.713, 6.76, -11.623], [-6.35, 10.979, -11.588], [-2.106, 10.894, -10.392], [-2.088, 4.396, -10.121], [2.084, 8.618, -10.127], [2.038, 4.43, -10.003], [-6.439, 8.762, -9.905], [-2.112, 8.398, -9.706], [-2.159, 13.346, -9.704], [4.255, 8.648, -8.521], [-0.062, 4.237, -8.426], [-4.169, 4.356, -8.438], [-4.452, 13.034, -8.373], [0.127, 8.574, -8.321], [-4.368, 8.539, -8.318], [-0.019, 2.108, -6.896], [0.017, 6.392, -6.863], [0.021, 10.808, -6.911], [-4.303, 6.42, -6.813], [-4.324, 10.802, -6.917], [-4.347, 15.188, -6.881], [-6.478, 6.478, -5.344], [-6.478, 10.797, -5.344], [2.16, 6.478, -5.344], [-2.16, 2.16, -5.344], [-2.16, 6.478, -5.344], [-2.16, 10.797, -5.344], [-6.478, 8.638, -3.818], [-6.478, 12.957, -3.818], [2.16, 8.638, -3.818], [-2.16, 4.319, -3.818], [-2.16, 8.638, -3.818], [-2.16, 12.957, -3.818], [0.0, 12.957, -2.29], [-4.319, 8.638, -2.29], [-4.319, 12.957, -2.29], [-4.319, 17.276, -2.29], [0.0, 4.319, -2.29], [0.0, 8.638, -2.29], [-4.319, 6.478, -0.764], [-4.319, 10.797, -0.764], [-4.319, 15.116, -0.764], [0.0, 2.16, -0.764], [0.0, 6.478, -0.764], [0.0, 10.797, -0.764], [-2.16, 2.16, 0.764], [-2.16, 6.478, 0.764], [-2.16, 10.797, 0.764], [-2.16, 15.116, 0.764], [-6.478, 10.797, 0.764], [2.16, 6.478, 0.764], [-2.16, 4.319, 2.29], [-2.16, 8.638, 2.29], [-2.16, 12.957, 2.29], [-6.478, 8.638, 2.29], [-6.478, 12.957, 2.29], [2.16, 8.638, 2.29], [-4.319, 17.276, 3.818], [0.0, 4.319, 3.818], [0.0, 8.638, 3.818], [0.0, 12.957, 3.818], [-4.319, 8.638, 3.818], [-4.319, 12.957, 3.818], [0.0, 2.16, 5.344], [0.0, 6.478, 5.344], [0.0, 10.797, 5.344], [-4.319, 6.478, 5.344], [-4.319, 10.797, 5.344], [-4.319, 15.116, 5.344], [-2.192, 15.127, 6.877], [-6.495, 10.804, 6.923], [2.17, 6.434, 6.938], [2.197, 10.793, 6.876], [-2.145, 6.418, 6.766], [-2.176, 10.966, 6.78], [-2.132, 8.685, 8.063], [-1.977, 4.354, 8.364], [-2.448, 12.984, 8.428], [-6.636, 8.624, 8.459], [2.292, 8.636, 8.476], [2.107, 4.285, 8.584], [-4.358, 4.386, 9.394], [-4.264, 8.503, 9.535], [-0.053, 8.881, 9.627], [0.022, 4.415, 10.351], [-4.385, 17.095, 10.409], [-4.601, 12.813, 10.465], [-4.016, 6.364, 11.144], [-0.285, 11.086, 11.188], [-3.411, 10.373, 11.218], [-1.001, 6.977, 11.251], [-1.666, 2.326, 11.255], [-2.686, 14.909, 11.259], [2.112, 6.508, 11.31], [-7.062, 10.596, 11.377], [0.34, 5.791, 13.022], [-0.352, 1.208, 13.068], [-1.802, 10.88, 13.101], [1.096, 10.356, 13.126], [-2.518, 6.326, 13.128], [-5.46, 13.911, 13.176], [-5.347, 6.837, 13.165], [-4.544, 11.441, 13.173], [-4.264, 4.29, 13.215], [-3.755, 16.01, 13.269], [-1.435, 3.835, 13.273], [-3.526, 8.854, 13.296], [-2.725, 13.409, 13.288], [-0.668, 8.396, 13.312], [-6.217, 9.326, 13.325], [2.121, 7.934, 13.342], [1.347, 3.382, 13.378], [-1.708, 2.213, 15.317], [1.827, 6.275, 15.334], [-0.201, 11.361, 15.323], [-0.954, 6.786, 15.336], [-1.209, 13.914, 15.344], [-2.764, 4.766, 15.354], [-4.019, 14.423, 15.38], [-7.586, 10.356, 15.387], [-1.997, 9.354, 15.384], [-4.766, 9.86, 15.397], [-3.754, 7.285, 15.395], [-2.995, 11.866, 15.401], [-6.559, 7.804, 15.449], [3.627, 8.328, 15.461], [-5.763, 12.382, 15.464], [0.812, 8.835, 15.458], [0.026, 4.275, 15.459], [-4.496, 11.384, 17.664], [-5.529, 13.937, 17.643], [2.08, 7.826, 17.604], [0.296, 5.813, 17.652], [-0.724, 8.33, 17.609], [-1.71, 10.879, 17.657], [-2.727, 13.421, 17.624], [-3.758, 15.962, 17.662], [-0.468, 1.241, 17.667], [1.067, 10.383, 17.66], [-4.271, 4.264, 17.614], [-5.273, 6.803, 17.659], [-6.295, 9.366, 17.651], [1.315, 3.265, 17.626], [-1.497, 3.758, 17.602], [-2.489, 6.296, 17.644], [-3.503, 8.84, 17.639], [-4.765, 9.847, 19.88], [-5.788, 12.366, 19.841], [1.841, 6.283, 19.839], [0.026, 4.244, 19.842], [-0.989, 6.805, 19.88], [-1.976, 9.333, 19.854], [-2.995, 11.876, 19.874], [-3.98, 14.407, 19.877], [3.593, 8.321, 19.853], [0.812, 8.818, 19.861], [-0.202, 11.375, 19.91], [-1.201, 13.903, 19.877], [-6.54, 7.813, 19.866], [-7.577, 10.346, 19.871], [-1.72, 2.228, 19.896], [-2.757, 4.744, 19.869], [-3.769, 7.31, 19.882]]}, "structure_relaxed_in_r2scan": {"lattice_angstrom": [[4.319, 8.638, 0.0], [-8.638, 8.638, 0.0], [3.643, 2.006, 38.705]], "species": ["Re", "Re", "Re", "Re", "Re", "Re", "Re", "Re", "Re", "Re", "Re", "Re", "Re", "Re", "Re", "Re", "Re", "Re", "Re", "Re", "Re", "Re", "Re", "As", "Re", "Re", "Re", "Re", "Re", "Re", "Re", "Re", "Re", "Re", "As", "As", "As", "As", "As", "In", "In", "In", "In", "In", "In", "As", "As", "As", "As", "As", "As", "In", "In", "In", "In", "In", "In", "As", "As", "As", "As", "As", "As", "In", "In", "In", "In", "In", "In", "As", "As", "As", "As", "As", "As", "In", "In", "In", "In", "In", "In", "As", "As", "As", "As", "As", "As", "In", "In", "In", "In", "In", "In", "As", "As", "As", "As", "As", "As", "In", "In", "In", "In", "In", "In", "As", "As", "As", "As", "As", "As", "In", "In", "In", "In", "In", "In", "As", "As", "As", "As", "As", "As", "In", "In", "In", "In", "In", "In", "As", "As", "As", "As", "As", "As", "As", "As", "Re", "Re", "Re", "Re", "Re", "Re", "Re", "Re", "Re", "Re", "Re", "Re", "Re", "Re", "Re", "Re", "Re", "Re", "Re", "Re", "Re", "Re", "Re", "Re", "Re", "Re", "Re", "Re", "Re", "Re", "Re", "Re", "Re", "Re", "Re", "Re", "Re", "Re", "Re", "Re", "Re", "Re", "Re", "Re", "Re", "Re", "Re", "Re", "Re", "Re", "Re", "Re", "Re", "Re", "Re", "Re", "Re", "Re", "Re", "Re", "Re", "Re", "Re", "Re", "Re", "Re", "Re", "Re"], "cartesian_positions_angstrom": [[-3.361, 3.806, -16.697], [-0.494, 3.28, -16.672], [-1.845, 12.921, -16.561], [-2.553, 8.353, -16.622], [-1.53, 5.8, -16.576], [-5.403, 8.877, -16.547], [2.008, 9.912, -16.61], [1.262, 5.336, -16.545], [3.012, 7.365, -16.544], [-2.833, 15.49, -16.521], [-6.361, 11.41, -16.527], [0.23, 7.826, -16.511], [-4.387, 6.339, -16.469], [-4.614, 13.444, -16.463], [-0.796, 10.396, -16.451], [-8.163, 9.393, -16.46], [-3.589, 10.896, -16.434], [1.032, 3.775, -14.517], [1.743, 8.361, -14.513], [-4.647, 4.686, -14.452], [-3.807, 9.236, -14.477], [-3.008, 13.938, -14.406], [-1.032, 8.816, -14.408], [-1.749, 4.319, -14.429], [-4.127, 16.458, -14.414], [2.728, 5.869, -14.366], [-2.768, 6.818, -14.423], [0.839, 10.949, -14.426], [-6.569, 9.859, -14.348], [-0.856, 1.867, -14.419], [-5.641, 7.338, -14.353], [-2.08, 11.416, -14.271], [-0.012, 6.316, -14.272], [-4.938, 11.897, -14.271], [-0.512, 10.269, -12.477], [-3.828, 10.49, -12.428], [-4.243, 6.139, -12.479], [-4.57, 13.665, -12.44], [0.269, 0.772, -12.484], [1.564, 6.468, -11.784], [-1.517, 6.837, -11.803], [-2.162, 2.195, -11.669], [-6.746, 6.778, -11.685], [-6.352, 10.925, -11.447], [-2.107, 10.972, -10.48], [-2.099, 4.448, -10.192], [2.093, 8.594, -10.122], [2.031, 4.442, -9.959], [-6.453, 8.71, -9.864], [-2.115, 8.474, -9.729], [-2.154, 13.401, -9.73], [4.236, 8.638, -8.493], [-0.114, 4.237, -8.442], [-4.159, 4.356, -8.469], [-4.421, 13.03, -8.379], [0.115, 8.588, -8.336], [-4.346, 8.539, -8.307], [-0.024, 2.116, -6.885], [0.008, 6.4, -6.865], [0.021, 10.818, -6.905], [-4.298, 6.409, -6.81], [-4.324, 10.805, -6.904], [-4.346, 15.175, -6.862], [-6.478, 6.478, -5.344], [-6.478, 10.797, -5.344], [2.16, 6.478, -5.344], [-2.16, 2.16, -5.344], [-2.16, 6.478, -5.344], [-2.16, 10.797, -5.344], [-6.478, 8.638, -3.818], [-6.478, 12.957, -3.818], [2.16, 8.638, -3.818], [-2.16, 4.319, -3.818], [-2.16, 8.638, -3.818], [-2.16, 12.957, -3.818], [0.0, 12.957, -2.29], [-4.319, 8.638, -2.29], [-4.319, 12.957, -2.29], [-4.319, 17.276, -2.29], [0.0, 4.319, -2.29], [0.0, 8.638, -2.29], [-4.319, 6.478, -0.764], [-4.319, 10.797, -0.764], [-4.319, 15.116, -0.764], [0.0, 2.16, -0.764], [0.0, 6.478, -0.764], [0.0, 10.797, -0.764], [-2.16, 2.16, 0.764], [-2.16, 6.478, 0.764], [-2.16, 10.797, 0.764], [-2.16, 15.116, 0.764], [-6.478, 10.797, 0.764], [2.16, 6.478, 0.764], [-2.16, 4.319, 2.29], [-2.16, 8.638, 2.29], [-2.16, 12.957, 2.29], [-6.478, 8.638, 2.29], [-6.478, 12.957, 2.29], [2.16, 8.638, 2.29], [-4.319, 17.276, 3.818], [0.0, 4.319, 3.818], [0.0, 8.638, 3.818], [0.0, 12.957, 3.818], [-4.319, 8.638, 3.818], [-4.319, 12.957, 3.818], [0.0, 2.16, 5.344], [0.0, 6.478, 5.344], [0.0, 10.797, 5.344], [-4.319, 6.478, 5.344], [-4.319, 10.797, 5.344], [-4.319, 15.116, 5.344], [-2.181, 15.127, 6.89], [-6.492, 10.805, 6.927], [2.167, 6.424, 6.948], [2.187, 10.803, 6.892], [-2.142, 6.404, 6.793], [-2.169, 10.995, 6.797], [-2.11, 8.703, 8.055], [-1.968, 4.35, 8.412], [-2.439, 12.998, 8.467], [-6.682, 8.632, 8.463], [2.269, 8.639, 8.488], [2.118, 4.283, 8.588], [-4.348, 4.454, 9.477], [-4.279, 8.605, 9.477], [-0.065, 8.855, 9.693], [0.045, 4.385, 10.409], [-4.476, 17.11, 10.495], [-4.637, 12.867, 10.591], [-4.014, 6.552, 11.15], [-0.31, 11.083, 11.204], [-3.361, 10.43, 11.258], [-1.109, 6.905, 11.264], [-1.774, 2.329, 11.293], [-2.61, 14.955, 11.274], [2.076, 6.461, 11.336], [-7.091, 10.547, 11.356], [0.293, 5.738, 13.08], [-0.418, 1.183, 13.138], [-1.801, 10.863, 13.201], [1.042, 10.308, 13.224], [-2.56, 6.272, 13.231], [-5.494, 13.9, 13.281], [-5.352, 6.802, 13.256], [-4.544, 11.412, 13.256], [-4.281, 4.251, 13.333], [-3.75, 15.993, 13.305], [-1.484, 3.802, 13.31], [-3.528, 8.841, 13.306], [-2.761, 13.418, 13.276], [-0.708, 8.35, 13.325], [-6.24, 9.332, 13.337], [2.095, 7.895, 13.355], [1.329, 3.34, 13.363], [-1.74, 2.192, 15.33], [1.798, 6.249, 15.369], [-0.214, 11.326, 15.362], [-0.976, 6.765, 15.317], [-1.246, 13.891, 15.402], [-2.776, 4.732, 15.459], [-4.006, 14.395, 15.382], [-7.601, 10.326, 15.377], [-2.021, 9.314, 15.412], [-4.778, 9.835, 15.403], [-3.761, 7.256, 15.402], [-2.984, 11.843, 15.416], [-6.551, 7.78, 15.452], [3.62, 8.291, 15.443], [-5.778, 12.344, 15.467], [0.79, 8.792, 15.505], [0.031, 4.236, 15.459], [-4.501, 11.388, 17.715], [-5.519, 13.943, 17.684], [2.089, 7.844, 17.642], [0.3, 5.808, 17.727], [-0.727, 8.325, 17.65], [-1.713, 10.877, 17.728], [-2.733, 13.422, 17.719], [-3.745, 15.969, 17.705], [-0.467, 1.241, 17.718], [1.056, 10.377, 17.759], [-4.294, 4.271, 17.682], [-5.269, 6.813, 17.724], [-6.292, 9.368, 17.704], [1.321, 3.272, 17.669], [-1.49, 3.768, 17.653], [-2.485, 6.306, 17.731], [-3.512, 8.842, 17.723], [-4.768, 9.808, 19.9], [-5.775, 12.34, 19.852], [1.841, 6.238, 19.806], [0.032, 4.214, 19.857], [-0.979, 6.762, 19.927], [-1.967, 9.3, 19.867], [-2.993, 11.84, 19.874], [-3.986, 14.373, 19.916], [3.591, 8.282, 19.858], [0.812, 8.783, 19.861], [-0.202, 11.337, 19.937], [-1.195, 13.875, 19.89], [-6.555, 7.777, 19.863], [-7.572, 10.321, 19.862], [-1.715, 2.199, 19.888], [-2.758, 4.733, 19.845], [-3.779, 7.278, 19.911]]}}, {"contact_face": "(10-11)", "contact_strains_percent": [2.9, -2.6], "area_angstrom2": 111.9, "formula": "As56In48Re113", "electron_barrier_eV": -0.33, "hole_barrier_eV": 0.58, "interface_energy_J_per_m2": 1.57, "k_mesh": [4, 2, 1], "largest_force_eV_per_angstrom": 0.113, "relaxation_settled": true, "thickest_mixed_layer_angstrom": 0.2, "contact_atoms": 113, "contact_atoms_over_3.6_angstrom_from_the_semiconductors": 73, "structure_from_the_learned_potential": {"lattice_angstrom": [[8.638, 0.0, 0.0], [0.0, 12.957, 0.0], [-0.911, -2.065, 40.046]], "species": ["Re", "Re", "Re", "Re", "Re", "Re", "Re", "Re", "Re", "Re", "Re", "Re", "Re", "Re", "Re", "Re", "Re", "Re", "Re", "Re", "Re", "Re", "Re", "Re", "Re", "Re", "Re", "Re", "Re", "Re", "Re", "Re", "As", "As", "As", "As", "As", "As", "As", "In", "In", "In", "In", "In", "In", "As", "As", "As", "As", "As", "As", "In", "In", "In", "In", "In", "In", "As", "As", "As", "As", "As", "As", "In", "In", "In", "In", "In", "In", "As", "As", "As", "As", "As", "As", "In", "In", "In", "In", "In", "In", "As", "As", "As", "As", "As", "As", "In", "In", "In", "In", "In", "In", "As", "As", "As", "As", "As", "As", "In", "In", "In", "In", "In", "In", "As", "As", "As", "As", "As", "As", "In", "In", "In", "In", "In", "In", "As", "As", "As", "As", "As", "As", "In", "In", "In", "In", "In", "In", "As", "As", "As", "Re", "As", "As", "As", "As", "Re", "Re", "Re", "Re", "Re", "Re", "Re", "Re", "Re", "Re", "Re", "Re", "Re", "Re", "Re", "Re", "Re", "Re", "Re", "Re", "Re", "Re", "Re", "Re", "Re", "Re", "Re", "Re", "Re", "Re", "Re", "Re", "Re", "Re", "Re", "Re", "Re", "Re", "Re", "Re", "Re", "Re", "Re", "Re", "Re", "Re", "Re", "Re", "Re", "Re", "Re", "Re", "Re", "Re", "Re", "Re", "Re", "Re", "Re", "Re", "Re", "Re", "Re", "Re", "Re", "Re", "Re", "Re", "Re", "Re", "Re", "Re", "Re", "Re", "Re", "Re", "Re", "Re", "Re", "Re"], "cartesian_positions_angstrom": [[1.921, 11.873, -16.849], [8.418, 0.575, -16.842], [1.923, 5.416, -16.817], [4.06, 3.762, -16.817], [6.258, 8.658, -16.789], [8.387, 7.018, -16.785], [4.07, 10.265, -16.763], [6.219, 2.158, -16.751], [3.636, 1.082, -16.502], [7.988, 10.82, -16.465], [1.472, 2.707, -16.468], [5.798, 12.415, -16.428], [5.769, 5.926, -16.412], [7.986, 4.341, -16.447], [3.669, 7.612, -16.449], [1.466, 9.165, -16.371], [1.506, 0.583, -14.767], [3.652, 5.439, -14.735], [3.731, 12.044, -14.731], [1.552, 7.081, -14.681], [5.885, 3.906, -14.686], [5.853, 10.317, -14.68], [8.035, 8.776, -14.659], [8.003, 2.241, -14.657], [7.616, 12.644, -14.524], [1.179, 4.427, -14.474], [5.502, 7.666, -14.443], [3.323, 2.751, -14.44], [1.205, 10.997, -14.42], [7.623, 6.124, -14.395], [3.299, 9.366, -14.346], [5.498, 1.189, -14.376], [7.836, 10.685, -13.02], [3.522, 7.289, -12.98], [7.798, 4.142, -12.957], [1.318, 2.341, -12.932], [4.317, 4.198, -12.693], [4.521, 10.814, -12.644], [0.173, 7.472, -12.625], [3.452, 0.641, -12.368], [6.227, 6.519, -11.765], [6.287, 1.986, -11.796], [1.928, 10.449, -11.71], [2.054, 6.457, -10.848], [6.46, 10.785, -10.761], [2.365, 12.683, -10.117], [2.07, 4.01, -10.123], [6.367, 4.292, -10.105], [6.406, 8.409, -9.79], [6.616, 0.199, -9.793], [2.088, 8.748, -9.693], [8.581, 4.308, -8.551], [4.198, 4.295, -8.524], [0.232, 0.094, -8.447], [4.359, 12.961, -8.374], [4.283, 8.619, -8.245], [8.554, 8.621, -8.23], [4.307, 2.181, -6.9], [4.302, 6.396, -6.874], [4.336, 10.818, -6.84], [0.022, 2.212, -6.903], [-0.011, 6.396, -6.873], [0.01, 10.875, -6.892], [6.478, 10.797, -5.344], [6.478, 2.16, -5.344], [6.478, 6.478, -5.344], [2.16, 10.797, -5.344], [2.16, 2.16, -5.344], [2.16, 6.478, -5.344], [6.478, 0.0, -3.818], [6.478, 4.319, -3.818], [6.478, 8.638, -3.818], [2.16, 0.0, -3.818], [2.16, 4.319, -3.818], [2.16, 8.638, -3.818], [0.0, 8.638, -2.29], [0.0, 0.0, -2.29], [0.0, 4.319, -2.29], [4.319, 8.638, -2.29], [4.319, 0.0, -2.29], [4.319, 4.319, -2.29], [0.0, 10.797, -0.764], [0.0, 2.16, -0.764], [0.0, 6.478, -0.764], [4.319, 10.797, -0.764], [4.319, 2.16, -0.764], [4.319, 6.478, -0.764], [2.16, 6.478, 0.764], [2.16, 10.797, 0.764], [2.16, 2.16, 0.764], [6.478, 6.478, 0.764], [6.478, 10.797, 0.764], [6.478, 2.16, 0.764], [2.16, 8.638, 2.29], [2.16, 0.0, 2.29], [2.16, 4.319, 2.29], [6.478, 8.638, 2.29], [6.478, 0.0, 2.29], [6.478, 4.319, 2.29], [4.319, 4.319, 3.818], [4.319, 8.638, 3.818], [4.319, 0.0, 3.818], [0.0, 4.319, 3.818], [0.0, 8.638, 3.818], [0.0, 0.0, 3.818], [4.319, 6.478, 5.344], [4.319, 10.797, 5.344], [4.319, 2.16, 5.344], [0.0, 6.478, 5.344], [0.0, 10.797, 5.344], [0.0, 2.16, 5.344], [6.456, 2.05, 6.851], [6.496, 6.374, 6.879], [6.449, 10.712, 6.854], [2.186, 2.429, 6.829], [2.16, 6.573, 6.937], [2.178, 10.791, 6.821], [5.975, 12.846, 8.296], [2.188, 0.119, 8.173], [6.448, 4.197, 8.429], [2.161, 4.458, 8.529], [6.46, 8.516, 8.46], [2.33, 8.86, 8.621], [8.402, 12.77, 9.0], [8.617, 8.436, 9.96], [8.525, 4.126, 10.102], [4.459, 4.806, 10.12], [4.708, 7.999, 10.473], [3.215, 12.415, 10.432], [5.446, 10.864, 10.853], [1.613, 6.357, 11.068], [8.083, 1.457, 11.067], [2.481, 9.638, 11.122], [5.042, 1.575, 11.238], [0.386, 11.282, 11.257], [2.585, 3.09, 11.342], [7.069, 6.385, 11.372], [4.938, 6.074, 12.693], [2.833, 7.7, 12.776], [0.592, 2.871, 12.764], [0.59, 9.251, 12.788], [7.056, 10.847, 12.792], [4.935, 12.479, 12.804], [2.822, 1.146, 12.835], [7.089, 4.392, 12.884], [4.577, 3.43, 12.991], [4.501, 9.814, 13.012], [2.377, 11.453, 13.047], [0.274, 0.175, 13.067], [2.368, 4.989, 13.075], [6.689, 1.719, 13.096], [6.727, 8.244, 13.127], [0.25, 6.631, 13.143], [6.777, 12.64, 14.767], [6.721, 6.137, 14.835], [0.286, 11.015, 14.819], [2.442, 2.917, 14.821], [4.582, 1.319, 14.829], [2.424, 9.396, 14.826], [4.63, 7.786, 14.815], [0.312, 4.575, 14.824], [4.17, 5.099, 15.114], [4.159, 11.553, 15.141], [6.307, 3.44, 15.176], [8.503, 1.875, 15.169], [6.325, 9.946, 15.184], [2.031, 6.722, 15.197], [8.47, 8.302, 15.203], [1.99, 0.22, 15.187], [8.548, 12.742, 16.926], [2.083, 4.634, 16.942], [8.56, 6.251, 16.957], [2.08, 11.118, 16.933], [4.242, 3.036, 16.926], [4.229, 9.491, 16.934], [6.399, 1.386, 16.944], [6.391, 7.876, 16.944], [1.648, 1.959, 17.268], [3.812, 6.808, 17.271], [1.653, 8.432, 17.287], [3.814, 0.346, 17.272], [5.969, 5.198, 17.282], [5.962, 11.67, 17.263], [8.124, 3.573, 17.281], [8.136, 10.067, 17.271], [1.723, 12.844, 19.021], [3.886, 4.75, 19.044], [1.727, 6.362, 19.045], [3.887, 11.228, 19.028], [6.039, 3.126, 19.041], [6.04, 9.605, 19.034], [8.204, 1.512, 19.032], [8.203, 7.985, 19.038], [3.449, 2.065, 19.376], [5.609, 6.91, 19.392], [3.451, 8.536, 19.379], [5.604, 0.438, 19.378], [7.764, 5.3, 19.389], [7.76, 11.778, 19.368], [1.289, 3.683, 19.384], [1.289, 10.149, 19.385], [3.531, 12.955, 21.122], [5.678, 4.843, 21.157], [3.522, 6.47, 21.148], [5.676, 11.329, 21.14], [7.838, 3.237, 21.14], [7.835, 9.703, 21.124], [1.355, 1.601, 21.135], [1.361, 8.079, 21.156], [5.245, 2.159, 21.489], [7.426, 7.031, 21.488], [5.246, 8.636, 21.487], [7.398, 0.561, 21.468], [0.932, 5.412, 21.492], [0.936, 11.883, 21.457], [3.097, 3.794, 21.482], [3.11, 10.262, 21.47]]}, "structure_relaxed_in_r2scan": {"lattice_angstrom": [[8.638, 0.0, 0.0], [0.0, 12.957, 0.0], [-0.874, -2.029, 40.178]], "species": ["Re", "Re", "Re", "Re", "Re", "Re", "Re", "Re", "Re", "Re", "Re", "Re", "Re", "Re", "Re", "Re", "Re", "Re", "Re", "Re", "Re", "Re", "Re", "Re", "Re", "Re", "Re", "Re", "Re", "Re", "Re", "Re", "As", "As", "As", "As", "As", "As", "As", "In", "In", "In", "In", "In", "In", "As", "As", "As", "As", "As", "As", "In", "In", "In", "In", "In", "In", "As", "As", "As", "As", "As", "As", "In", "In", "In", "In", "In", "In", "As", "As", "As", "As", "As", "As", "In", "In", "In", "In", "In", "In", "As", "As", "As", "As", "As", "As", "In", "In", "In", "In", "In", "In", "As", "As", "As", "As", "As", "As", "In", "In", "In", "In", "In", "In", "As", "As", "As", "As", "As", "As", "In", "In", "In", "In", "In", "In", "As", "As", "As", "As", "As", "As", "In", "In", "In", "In", "In", "In", "As", "As", "As", "Re", "As", "As", "As", "As", "Re", "Re", "Re", "Re", "Re", "Re", "Re", "Re", "Re", "Re", "Re", "Re", "Re", "Re", "Re", "Re", "Re", "Re", "Re", "Re", "Re", "Re", "Re", "Re", "Re", "Re", "Re", "Re", "Re", "Re", "Re", "Re", "Re", "Re", "Re", "Re", "Re", "Re", "Re", "Re", "Re", "Re", "Re", "Re", "Re", "Re", "Re", "Re", "Re", "Re", "Re", "Re", "Re", "Re", "Re", "Re", "Re", "Re", "Re", "Re", "Re", "Re", "Re", "Re", "Re", "Re", "Re", "Re", "Re", "Re", "Re", "Re", "Re", "Re", "Re", "Re", "Re", "Re", "Re", "Re"], "cartesian_positions_angstrom": [[1.868, 11.837, -16.888], [8.387, 0.574, -16.883], [1.892, 5.395, -16.851], [4.032, 3.754, -16.86], [6.229, 8.65, -16.824], [8.332, 6.986, -16.834], [4.025, 10.262, -16.782], [6.178, 2.136, -16.772], [3.647, 1.101, -16.636], [7.989, 10.841, -16.516], [1.492, 2.702, -16.531], [5.837, 12.43, -16.573], [5.76, 5.931, -16.517], [8.012, 4.361, -16.531], [3.684, 7.648, -16.497], [1.45, 9.172, -16.527], [1.499, 0.548, -14.838], [3.66, 5.476, -14.806], [3.814, 12.188, -14.777], [1.563, 7.132, -14.788], [5.929, 3.966, -14.79], [5.825, 10.324, -14.755], [8.056, 8.822, -14.77], [8.025, 2.298, -14.723], [7.616, 12.686, -14.566], [1.21, 4.447, -14.51], [5.515, 7.727, -14.474], [3.354, 2.722, -14.52], [1.206, 11.013, -14.448], [7.597, 6.162, -14.475], [3.247, 9.432, -14.394], [5.515, 1.153, -14.436], [7.78, 10.676, -13.077], [3.484, 7.293, -13.042], [7.803, 4.175, -12.996], [1.322, 2.327, -13.003], [4.342, 4.183, -12.796], [4.512, 10.835, -12.705], [0.197, 7.494, -12.731], [3.514, 0.699, -12.353], [6.263, 6.472, -11.804], [6.399, 1.916, -11.854], [1.938, 10.448, -11.735], [2.08, 6.49, -10.851], [6.459, 10.765, -10.789], [2.348, 12.706, -10.143], [2.087, 4.035, -10.121], [6.362, 4.237, -10.109], [6.402, 8.389, -9.815], [6.601, 0.17, -9.792], [2.072, 8.777, -9.676], [8.585, 4.307, -8.569], [4.203, 4.307, -8.529], [0.227, 0.097, -8.452], [4.334, 12.966, -8.39], [4.287, 8.624, -8.248], [8.534, 8.611, -8.226], [4.304, 2.188, -6.893], [4.303, 6.401, -6.859], [4.337, 10.829, -6.835], [0.021, 2.217, -6.892], [-0.014, 6.386, -6.859], [0.004, 10.877, -6.881], [6.478, 10.797, -5.344], [6.478, 2.16, -5.344], [6.478, 6.478, -5.344], [2.16, 10.797, -5.344], [2.16, 2.16, -5.344], [2.16, 6.478, -5.344], [6.478, 0.0, -3.818], [6.478, 4.319, -3.818], [6.478, 8.638, -3.818], [2.16, 0.0, -3.818], [2.16, 4.319, -3.818], [2.16, 8.638, -3.818], [0.0, 8.638, -2.29], [0.0, 0.0, -2.29], [0.0, 4.319, -2.29], [4.319, 8.638, -2.29], [4.319, 0.0, -2.29], [4.319, 4.319, -2.29], [0.0, 10.797, -0.764], [0.0, 2.16, -0.764], [0.0, 6.478, -0.764], [4.319, 10.797, -0.764], [4.319, 2.16, -0.764], [4.319, 6.478, -0.764], [2.16, 6.478, 0.764], [2.16, 10.797, 0.764], [2.16, 2.16, 0.764], [6.478, 6.478, 0.764], [6.478, 10.797, 0.764], [6.478, 2.16, 0.764], [2.16, 8.638, 2.29], [2.16, 0.0, 2.29], [2.16, 4.319, 2.29], [6.478, 8.638, 2.29], [6.478, 0.0, 2.29], [6.478, 4.319, 2.29], [4.319, 4.319, 3.818], [4.319, 8.638, 3.818], [4.319, 0.0, 3.818], [0.0, 4.319, 3.818], [0.0, 8.638, 3.818], [0.0, 0.0, 3.818], [4.319, 6.478, 5.344], [4.319, 10.797, 5.344], [4.319, 2.16, 5.344], [0.0, 6.478, 5.344], [0.0, 10.797, 5.344], [0.0, 2.16, 5.344], [6.457, 2.03, 6.86], [6.5, 6.371, 6.899], [6.446, 10.711, 6.859], [2.188, 2.423, 6.841], [2.15, 6.548, 6.949], [2.179, 10.767, 6.835], [5.977, 12.834, 8.314], [2.207, 0.092, 8.188], [6.476, 4.179, 8.42], [2.205, 4.435, 8.534], [6.406, 8.526, 8.46], [2.355, 8.813, 8.592], [8.412, 12.797, 9.007], [8.581, 8.526, 9.954], [8.565, 4.105, 10.097], [4.52, 4.759, 10.176], [4.626, 7.916, 10.474], [3.22, 12.432, 10.488], [5.405, 10.795, 10.883], [1.577, 6.348, 11.148], [8.062, 1.452, 11.142], [2.409, 9.562, 11.168], [5.103, 1.595, 11.263], [0.374, 11.308, 11.277], [2.548, 3.032, 11.362], [7.079, 6.415, 11.382], [4.894, 6.068, 12.76], [2.842, 7.685, 12.823], [0.548, 2.883, 12.829], [0.551, 9.245, 12.86], [7.036, 10.856, 12.82], [4.923, 12.45, 12.823], [2.797, 1.105, 12.9], [7.097, 4.379, 12.86], [4.569, 3.422, 12.998], [4.463, 9.774, 13.109], [2.353, 11.429, 13.042], [0.253, 0.152, 13.13], [2.35, 4.948, 13.145], [6.652, 1.66, 13.213], [6.715, 8.244, 13.122], [0.217, 6.572, 13.223], [6.737, 12.615, 14.867], [6.7, 6.166, 14.851], [0.284, 11.022, 14.851], [2.431, 2.927, 14.858], [4.556, 1.319, 14.879], [2.405, 9.388, 14.903], [4.605, 7.796, 14.907], [0.278, 4.558, 14.926], [4.183, 5.111, 15.155], [4.183, 11.573, 15.142], [6.338, 3.47, 15.153], [8.538, 1.89, 15.202], [6.364, 9.981, 15.201], [2.046, 6.745, 15.227], [8.465, 8.295, 15.247], [2.016, 0.222, 15.241], [8.518, 12.747, 16.991], [2.067, 4.645, 17.0], [8.578, 6.299, 16.976], [2.05, 11.117, 17.004], [4.214, 3.019, 16.994], [4.238, 9.532, 16.974], [6.41, 1.434, 16.972], [6.344, 7.842, 17.019], [1.673, 1.967, 17.303], [3.814, 6.802, 17.338], [1.68, 8.45, 17.327], [3.852, 0.357, 17.303], [6.007, 5.213, 17.288], [5.947, 11.657, 17.329], [8.122, 3.565, 17.348], [8.165, 10.095, 17.293], [1.729, 12.879, 19.079], [3.898, 4.782, 19.092], [1.698, 6.361, 19.13], [3.841, 11.212, 19.114], [6.005, 3.119, 19.124], [6.052, 9.637, 19.088], [8.191, 1.515, 19.11], [8.184, 7.998, 19.102], [3.466, 2.085, 19.433], [5.639, 6.937, 19.441], [3.51, 8.579, 19.409], [5.658, 0.487, 19.396], [7.806, 5.333, 19.425], [7.807, 11.808, 19.415], [1.345, 3.718, 19.414], [1.3, 10.164, 19.43], [3.558, 13.007, 21.168], [5.694, 4.882, 21.217], [3.507, 6.488, 21.245], [5.686, 11.364, 21.192], [7.863, 3.287, 21.194], [7.828, 9.725, 21.219], [1.328, 1.607, 21.236], [1.398, 8.137, 21.191], [5.296, 2.189, 21.549], [7.478, 7.077, 21.526], [5.291, 8.664, 21.546], [7.424, 0.589, 21.545], [0.964, 5.423, 21.559], [0.994, 11.927, 21.495], [3.147, 3.837, 21.537], [3.136, 10.274, 21.526]]}}], "notes_on_the_results": {"notes": ["in cells 1, 2 and 3 the two interfaces together are rich in the semiconductor's anions, as the search could choose among a face's endings and add atoms; a real contact with fewer to draw on could have another barrier", "the chemical potentials given are in the middle of the range that the two crystals allow; the search could add or remove atoms at those, as if from a reservoir, and the interface energy includes what that gained; had the two crystals been their only source, with pure elements left over, the same cells would give about 1.7 J/m², or less if those elements reacted in turn", "at electron barriers under 0.11 eV the Fermi level is inside r²SCAN's own conduction band, whose electrons may hold the barrier up"]}, "run_times": ["structure search with the learned potential PET-MAD, 4 runs (136 to 217 atoms): 434 to 1,214 s each on 16 vCPUs (AMD EPYC, Intel Xeon).", "r²SCAN relaxation in our DFT code (136 atoms): 478 s on 16 vCPUs (AMD EPYC).", "r²SCAN single point in our DFT code (136 atoms): 239 s on 60 vCPUs (AMD EPYC).", "r²SCAN relaxation in our DFT code, 2 runs (205 to 217 atoms): 451 to 597 s each on 60 vCPUs (AMD EPYC).", "r²SCAN single point in our DFT code, 2 runs (205 to 217 atoms): 190 to 238 s each on 60 vCPUs (AMD EPYC)."]}